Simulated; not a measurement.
{"formula": "K2ZrW3O12", "space_group": "R-3m", "property": "effective masses", "method": {"name": "r²SCAN without spin–orbit coupling or phonons, as the bare bands' conductivity masses, averaged over each edge's carriers at 300 K", "program": "The DFT code and BoltzTraP2 26.3.1", "known_error": "In our tests against HSE06 with spin–orbit coupling, r²SCAN's mean masses were 8% off for the electrons of 12 semiconductors and 13% off for the holes of nine, which were mostly too light."}, "notes": ["A carrier's mass is the harmonic mean over directions.", "The distance to the next band is the least at one k-point, among the states within 0.1 eV of the edge.", "Spin–orbit coupling on its heavy atoms can change the masses markedly.", "Values are capped at 50 mₑ. A heavier mass is only rough, and the interpolation's noise can make it far too light.", "Coordinates of k are in the reciprocal axes of the conventional cell.", "The remaining notes are on the crystal's structure and ground state.", "In a wide-gap oxide of Ti, V, Nb, Ta, Mo or W, the gap in r²SCAN is typically 0 to 15% below the measured edge of absorption, by our tests.", "With spin–orbit coupling a gap in r²SCAN is usually too narrow, so it needn't be nearer the real one than the gap without."], "caution": "Some of these results are doubtful; see the notes after them.", "values": {"electron_mass_mₑ": 1.6, "electron_masses_by_direction_mₑ": {"in the ab plane": 1.1, "along c": "over 50"}, "electron_density_of_states_mass_mₑ": 6.4, "effective_density_of_conduction_states_at_300_K_per_cm3": 4e+20, "conduction_bottom_at": "near k = (0.33, 0.33, 0)", "distance_to_the_next_conduction_band_eV": 0.0, "hole_mass_mₑ": 2.8, "hole_masses_by_direction_mₑ": {"in the ab plane": 4.4, "along c": 1.6}, "hole_density_of_states_mass_mₑ": 10, "effective_density_of_valence_states_at_300_K_per_cm3": 8.5e+20, "valence_top_at": "near k = (0.28, 0, 1.44)", "distance_to_the_next_valence_band_eV": 0.0}, "structure": {"cell": {"a": 7.322, "c": 18.285}, "sites": [["K", "6c", 0, 0, 0.3388], ["Zr", "3a", 0, 0, 0], ["W", "9d", 0.5, 0, 0.5], ["O", "18h", 0.1215, 0.8785, 0.184], ["O", "18h", 0.1336, 0.8664, 0.9336]], "relaxed_in": "r²SCAN", "starting_structure": "a calculated one from the Alexandria database"}, "ground_state": {"method": "r²SCAN", "program": "dft", "energy_above_hull_meV_per_atom": 42, "magnetic_order": "none"}, "notes_on_the_results": {"notes": ["Electrons, whose edge lies at a point near k = (0.33, 0.33, 0): 1.09 mₑ in the ab plane and over 170 along c, with a harmonic mean of 1.63. Their density-of-states mass, with all bands and valleys, is 6.36 mₑ. At the edge's own wavevector, the next band lies 0.75 eV higher. Among the states within 0.1 eV of the edge, that vertical distance falls to zero.", "With spin–orbit coupling the conduction bottom is at Γ, so the electrons' masses may differ from these."]}, "run_times": {"this_property": ["r²SCAN single point with band energies, 2 runs (18 atoms, 50 k-points): 6 s (bands at 2 k-points) and 11 s (bands at 32 k-points) on 4 vCPUs (AMD EPYC).", "r²SCAN single point with band energies, 5 runs (18 atoms, 50 k-points): from 10 s (bands at 51 k-points) to 24 s (bands at 320 k-points) on 16 vCPUs (AMD EPYC), summing to 74 s.", "BoltzTraP2, band interpolation and Boltzmann transport (18 atoms, 10 bands, 500 irreducible k-points): 20 s on 4 vCPUs (AMD EPYC).", "Together these used 22 vCPU-minutes."]}}